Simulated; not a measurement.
{"formula": "Cr2Pu3N6", "space_group": "I4/mmm", "property": "orbital make-up of the electronic states", "method": {"name": "r²SCAN, with Löwdin's projections of the states", "program": "our DFT code", "known_error": "In our tests on 61 crystals, our DFT code and VASP agreed within 0.05 eV on a centre and 1 point on a share nine times in ten, but another choice of orbitals often changes a share by 10 to 60% of itself, and typically moves a centre by 0.1 eV, or by 0.3 for an early metal's d and 0.7 for a metal's p."}, "notes": ["Our DFT code projects the states on free atoms' orbitals, made orthogonal by Löwdin's method, and our own script averages over energy, so counts and shares are approximate.", "A shell's centre is the mean energy of the middle 80% of its filled states, over all its element's atoms, and its marks are the means around their 10% and 90% points. Its count includes its share of the bonds, so a formally empty shell has one too.", "What a shell has below the lowest energy that is counted, as in the 2s bands of N, O and F, is left out, so its count can be short.", "Energies are from the Fermi level, and states are counted down to −12 eV. A shell may have gaps between its marks, so its centre is a mean and needn't be a level. Weight in a distant band can pull a mark far out, and the centre too.", "In reality the 5f states of Pu are much changed by spin–orbit coupling and by correlation, which are left out, so their figures are only a rough guide.", "Densities of states are of both spins, and are converged to about 5%, except beside narrow peaks and in dips. Those at the Fermi level are averaged over about 0.1 eV, so beside a steep edge they take in its tail.", "The rest of the states lies in shells that aren't named, such as most elements' outer s, or in no orbital, as between the atoms. Most metals' empty p shells aren't projected on, so their neighbours' counts and shares take in part of that weight.", "The d shell of Pu is wide enough to take in part of the neighbours' states, so its weight in the filled states and at the Fermi level can be too high.", "The remaining notes are on the crystal's structure and ground state.", "A partly filled 5f shell has several states in r²SCAN, and a calculation can end in one that is up to 0.1 eV per atom above the lowest, with another gap and another ranking of the magnetic orders. In our tests, r²SCAN's volumes for metals with moments on plutonium ran from 6% too small to 10% too large.", "The ground state's moments on plutonium are the spins alone, without the orbital moments that spin–orbit coupling brings. The real moments on plutonium, and their order, may be quite different, and in many such metals they vanish.", "DFT can miss strong correlation in the 5f bands of plutonium, so the real states at the Fermi level may be quite different.", "r²SCAN can give a metal moments that are too large, or that the real one lacks, and can choose the wrong order."], "structure": {"cell": {"a": 3.804, "c": 18.563}, "sites": [["Cr", "4e", 0, 0, 0.3968], ["Pu", "2a", 0, 0, 0], ["Pu", "4e", 0, 0, 0.1783], ["N", "4e", 0, 0, 0.2979], ["N", "8g", 0, 0.5, 0.0841]], "relaxed_in": "r²SCAN", "starting_structure": "a calculated one from the Alexandria database"}, "values": {"filled_shells": {"Cr 3d": {"electrons_per_atom": 4.3, "centre_eV": -3.23, "lower_mark_eV": -5.6, "upper_mark_eV": -0.4}, "Pu 6d": {"electrons_per_atom": 1.5, "centre_eV": -3.88, "lower_mark_eV": -5.8, "upper_mark_eV": -1.0}, "Pu 5f": {"electrons_per_atom": 5.1, "centre_eV": -1.37, "lower_mark_eV": -3.2, "upper_mark_eV": -0.5}, "N 2p": {"electrons_per_atom": 3.9, "centre_eV": -3.89, "lower_mark_eV": -5.7, "upper_mark_eV": -1.7}}, "states_at_the_fermi_level_per_eV_per_atom": 0.47, "mean_states_per_eV_per_atom_in_ranges_from_the_fermi_level": {"−1.5 to 0 eV": 0.96, "−0.3 to 0 eV": 0.61, "0 to 0.3 eV": 0.56, "0 to 1.5 eV": 0.63}, "shares_at_the_fermi_level_percent": {"Pu 5f": 56, "Cr 3d": 20, "N 2p": 15, "Pu 6d": 7, "the rest": 2}, "states_at_the_fermi_level_per_eV_per_atom_of_its_element": {"Cr 3d": 0.5, "Pu 6d": 0.12, "Pu 5f": 0.96, "N 2p": 0.13}}, "ground_state": {"method": "r²SCAN", "program": "our DFT code", "energy_above_hull_meV_per_atom": 0, "magnetic_order": "antiferromagnetic"}, "notes_on_the_results": {"notes": ["Within 1.5 eV of the Fermi level the density of states, per eV and atom and averaged over about 0.1 eV, is highest (1.52) at −1.20 eV. It stays above half of that from −1.48 to −0.78 eV. Within 1.5 eV of the Fermi level it is lowest (0.24) at +0.80 eV."]}, "run_times": {"this_property": ["Our DFT code, r²SCAN single point with density of states (22 atoms, 243 k-points, 1,156-point k-mesh for the density of states, spin-polarised): 66 s on 16 vCPUs (Intel Xeon)."]}}